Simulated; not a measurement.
{"material": "amorphous SiO₂/largely crystalline HfO₂ with an oxide layer of 50% Ga and 50% Sn, at 3.6×10¹⁴ cations/cm²", "family": "thinner and thicker dipole layers between amorphous silica and largely crystalline hafnia", "design": {"dopant": "Sn", "codopant": "Ga", "share": 50, "cations": 4}, "added_cations_1e14_per_cm2": {"Ga": 1.81, "Sn": 1.81}, "method": "Learned potentials made this structure. NEP89 quenched the two films, and PET-MAD relaxed them, and then, with every mass set to 25 u, melted the middle of the stack at 5000 K, held it at 3200 K for 4.5 ps, cooled it to 1400 K in 9 ps and then to 100 K, and relaxed it. r²SCAN at 500 eV (PAW, Γ point, dipole correction) then relaxed it for up to 12 steps, towards 0.12 eV/Å. Atoms tagged 0 stayed where the potentials put them, and those tagged 2 moved as one body. The undoped stacks' and crystalline oxides' values were calculated beforehand in the DFT code, with the same PAW files. A threshold shift is the vacuum step of a blank, which is the same stack with a layer of HfO₂, less this stack's. The blank's layer has as many cations as this one. What HSE06 adds to the blank is taken from a blank with eight. No cell was tested for whether bonds still join the silica to the hafnia.", "check_against_measurements": "At this dose the method failed its check. With La, Al and Y, mean shifts from the blank were 0.165 V off, where predicting no shift gives 0.166, though the three came out in the measured order. From the stack with no layer, which wasn't the check's zero, they were 0.05 V off. The measured values were interpolated or scaled from other doses, and the other elements and quantities are unchecked at this one. No measured shift was compared for Ga. No measured shift was compared for Sn.", "limits": "There is no silicon channel, gate metal or fixed charge, and the layer was put at the interface by hand. The potentials have no explicit long-range electrostatics. PET-MAD's energies favour large dipoles more than r²SCAN's do, so it probably exaggerates differences between layers. The slab's free faces can set its gap. The melt's height is fixed by an assumed volume for each oxide, which the added thickness mostly repeats.", "note": "This is one small glass. Its step scatters from glass to glass by 0.6 to 1.2 V, depending on the layer, so only the mean of many is a prediction. A state's shares are as the DFT code divides it among the atoms, and another division would give other shares.", "zero_of_the_shifts": "The blank only adds HfO₂ to HfO₂, which should shift nothing, yet its vacuum step lies 0.21 ± 0.05 V from that of the stack with no layer, for an unknown cause. So the zero of these shifts is unsure by about that much, and those from the blank were mostly more negative than the measured ones.", "threshold_shift_of_all_cells_V": {"mean": 0.028, "standard_error": 0.079, "cells": 119, "mean_from_the_stack_with_no_layer": 0.277}, "r2SCAN": {"vacuum_step_hafnia_less_silica_eV": -0.718, "slab_gap_eV": 0.812, "highest_filled_state_shares": {"Si": 0.0, "O": 0.94, "Hf": 0.06, "Sn": 0.0, "Ga": 0.0}, "lowest_empty_state_shares": {"Si": 0.03, "O": 0.52, "Hf": 0.01, "Sn": 0.44, "Ga": 0.0}, "threshold_shift_V": -1.089, "largest_force_left_eV_per_angstrom": 1.416, "dopants": {"Ga": {"effective_coordination_number": 3.79, "oxygen_bond_angstrom": 1.838, "share_of_its_oxygens_on_Si": 0.29, "share_of_its_oxygens_on_Hf": 0.57}, "Sn": {"effective_coordination_number": 4.1, "oxygen_bond_angstrom": 2.009, "share_of_its_oxygens_on_Si": 0.57, "share_of_its_oxygens_on_Hf": 0.29}}, "Si_O_Si_bridges": 45, "oxygens_on_one_Si": 6, "O_O_bonds": 0}, "structure_from_the_learned_potentials": {"cell_angstrom": [10.5, 10.5, 28.0], "elements": "Si O O Si O O Si O O O O O O O O O O O Si Si O Si O O O O Si Si O O Si O O Si Si O Si O Si Si O O O O Si Si O O O O O O O Si Si O O O Si Si Si O O Si O O O Si O O O Si O Hf Hf O Hf O O O Hf O O Hf O O O O O O Hf Hf Hf O O O O Hf O Hf Hf O O Hf Hf O O Hf O Hf Hf O Hf O Hf O Hf O O O O O Hf O O Hf O O O Hf O O O O O O O O O O O Hf O Hf O Sn O O Ga O Sn Ga O O O", "tags": "11011001011100100110111101100100010001010000011110010010001101101000101011122212211221222112121122221112122112222112111122112212112121122122111211111111111", "positions_angstrom": [[3.692, 9.496, 11.583], [3.497, 6.554, 10.034], [6.627, 9.704, 5.557], [9.407, 0.424, 10.796], [7.713, 5.329, 13.029], [6.718, 4.893, 7.751], [4.509, 2.993, 8.464], [5.908, 2.867, 9.238], [7.6, 8.615, 7.849], [3.192, 2.888, 12.913], [3.752, 6.085, 12.926], [6.41, 8.357, 10.19], [5.556, 5.339, 5.414], [1.045, 4.351, 6.074], [4.02, 9.782, 10.013], [8.348, 3.036, 8.414], [1.243, 9.675, 5.688], [7.355, 4.598, 10.438], [0.276, 5.892, 11.046], [0.204, 8.68, 6.464], [2.667, 8.25, 11.761], [6.209, 7.882, 11.73], [3.086, 0.388, 12.145], [0.719, 7.078, 10.002], [4.457, 6.346, 7.533], [9.892, 1.783, 10.055], [3.011, 6.651, 11.608], [7.862, 9.688, 6.634], [9.864, 2.401, 6.377], [10.414, 4.427, 10.43], [4.021, 10.445, 8.573], [7.293, 3.114, 5.966], [2.915, 6.08, 5.44], [0.488, 2.949, 9.975], [3.371, 5.82, 8.596], [4.822, 3.277, 6.884], [7.117, 3.914, 8.994], [0.087, 9.761, 10.558], [1.555, 5.878, 6.33], [6.603, 4.89, 11.913], [3.652, 4.265, 9.013], [3.831, 10.454, 5.453], [1.917, 5.953, 7.911], [3.85, 1.557, 8.663], [6.113, 4.17, 6.412], [2.167, 1.747, 12.326], [5.832, 6.314, 11.597], [9.793, 6.505, 12.15], [5.072, 8.928, 12.272], [1.891, 1.73, 6.306], [5.171, 9.845, 7.592], [1.714, 2.41, 10.892], [8.015, 0.734, 7.122], [0.844, 2.901, 6.81], [8.532, 6.727, 13.16], [9.223, 9.119, 5.956], [2.683, 10.059, 7.738], [0.941, 3.118, 8.424], [10.458, 8.445, 9.605], [7.718, 8.852, 9.444], [2.395, 0.167, 6.251], [1.708, 5.644, 11.76], [7.566, 7.948, 12.616], [8.362, 2.306, 6.943], [0.986, 1.573, 13.358], [4.749, 7.971, 5.534], [0.517, 7.113, 6.072], [4.431, 6.442, 5.919], [8.95, 7.879, 9.784], [0.293, 8.938, 8.071], [8.129, 10.349, 9.922], [5.069, 9.499, 5.993], [7.213, 9.831, 16.52], [6.659, 2.141, 18.462], [9.114, 0.311, 17.213], [3.829, 9.109, 20.767], [4.946, 7.36, 21.056], [6.311, 0.358, 22.528], [6.517, 1.362, 13.826], [3.827, 5.614, 20.768], [4.944, 0.359, 21.053], [10.341, 7.248, 18.883], [9.126, 0.384, 15.076], [7.61, 9.103, 22.157], [3.829, 2.111, 20.766], [2.091, 8.156, 16.724], [9.079, 5.606, 20.768], [6.355, 2.103, 20.57], [8.754, 0.353, 22.578], [9.967, 8.969, 17.014], [9.105, 7.068, 16.618], [2.361, 9.108, 22.16], [1.086, 5.673, 18.465], [3.505, 3.861, 22.58], [2.442, 7.345, 19.032], [7.788, 1.978, 16.667], [8.754, 3.852, 22.577], [4.944, 3.862, 21.054], [8.759, 7.355, 22.584], [7.606, 2.103, 22.154], [3.95, 0.633, 16.984], [9.039, 0.763, 12.294], [2.245, 0.138, 18.015], [2.358, 2.11, 22.156], [3.722, 7.292, 17.497], [1.062, 3.86, 22.53], [9.08, 9.103, 20.767], [1.134, 8.902, 18.301], [7.816, 5.413, 16.562], [10.198, 7.355, 21.059], [10.194, 3.855, 21.054], [1.109, 9.098, 20.576], [7.609, 5.604, 22.157], [10.421, 0.277, 18.934], [6.355, 9.211, 18.318], [3.51, 7.362, 22.586], [1.168, 1.94, 18.457], [7.621, 7.501, 18.034], [7.724, 0.354, 18.746], [5.148, 0.438, 18.883], [6.357, 9.101, 20.572], [6.317, 7.355, 22.53], [4.186, 3.969, 17.067], [2.806, 2.542, 17.516], [6.312, 3.858, 22.528], [2.358, 5.61, 22.16], [4.296, 3.983, 15.056], [1.105, 2.103, 20.572], [5.219, 3.926, 18.903], [9.014, 3.702, 16.494], [6.356, 5.605, 20.572], [3.95, 1.023, 15.089], [1.107, 5.604, 20.574], [0.368, 3.839, 18.968], [10.34, 5.466, 16.838], [3.504, 0.361, 22.578], [9.078, 2.102, 20.764], [5.178, 5.81, 16.998], [1.067, 7.354, 22.535], [1.063, 0.36, 22.529], [7.793, 3.832, 18.488], [6.675, 5.647, 18.317], [5.241, 7.413, 18.98], [10.194, 0.354, 21.054], [5.741, 3.668, 12.437], [2.549, 4.772, 13.967], [2.702, 5.357, 17.329], [10.308, 2.062, 17.046], [7.287, 0.613, 15.199], [5.312, 2.204, 16.967], [4.911, 2.449, 13.895], [9.726, 1.594, 13.793], [4.667, 9.131, 17.088], [9.308, 3.192, 14.667], [8.996, 7.118, 14.648]]}, "structure_after_r2SCAN": {"cell_angstrom": [10.5, 10.5, 28.0], "elements": "Si O O Si O O Si O O O O O O O O O O O Si Si O Si O O O O Si Si O O Si O O Si Si O Si O Si Si O O O O Si Si O O O O O O O Si Si O O O Si Si Si O O Si O O O Si O O O Si O Hf Hf O Hf O O O Hf O O Hf O O O O O O Hf Hf Hf O O O O Hf O Hf Hf O O Hf Hf O O Hf O Hf Hf O Hf O Hf O Hf O O O O O Hf O O Hf O O O Hf O O O O O O O O O O O Hf O Hf O Sn O O Ga O Sn Ga O O O", "tags": "11011001011100100110111101100100010001010000011110010010001101101000101011122212211221222112121122221112122112222112111122112212112121122122111211111111111", "positions_angstrom": [[3.669, 9.383, 11.536], [3.519, 6.559, 10.031], [6.627, 9.704, 5.557], [9.571, 0.32, 10.709], [7.824, 5.373, 13.036], [6.718, 4.893, 7.751], [4.509, 2.993, 8.464], [5.889, 2.903, 9.281], [7.6, 8.615, 7.849], [3.709, 2.661, 12.274], [3.718, 6.129, 12.868], [6.42, 8.265, 10.15], [5.556, 5.339, 5.414], [1.045, 4.351, 6.074], [4.024, 9.746, 10.004], [8.348, 3.036, 8.414], [1.243, 9.675, 5.688], [7.438, 4.586, 10.436], [0.259, 5.708, 10.995], [0.204, 8.68, 6.464], [2.562, 8.203, 11.716], [6.232, 7.814, 11.688], [2.966, 0.197, 12.136], [0.755, 6.905, 9.982], [4.457, 6.346, 7.533], [9.973, 1.512, 9.665], [2.928, 6.656, 11.527], [7.862, 9.688, 6.634], [9.864, 2.401, 6.377], [10.379, 4.216, 10.495], [4.021, 10.445, 8.573], [7.293, 3.114, 5.966], [2.915, 6.08, 5.44], [0.44, 2.777, 9.888], [3.371, 5.82, 8.596], [4.822, 3.277, 6.884], [7.117, 3.914, 8.994], [0.161, 9.566, 10.571], [1.555, 5.878, 6.33], [6.758, 4.897, 11.918], [3.652, 4.265, 9.013], [3.831, 10.454, 5.453], [1.917, 5.953, 7.911], [3.85, 1.557, 8.663], [6.113, 4.17, 6.412], [2.365, 1.693, 12.126], [5.862, 6.242, 11.622], [9.859, 6.445, 12.063], [5.019, 8.779, 12.23], [1.891, 1.73, 6.306], [5.171, 9.845, 7.592], [1.691, 2.224, 10.764], [8.015, 0.734, 7.122], [0.844, 2.901, 6.81], [8.638, 6.773, 13.098], [9.223, 9.119, 5.956], [2.683, 10.059, 7.738], [0.941, 3.118, 8.424], [10.492, 8.303, 9.562], [7.755, 8.763, 9.444], [2.395, 0.167, 6.251], [1.756, 5.442, 11.723], [7.616, 7.943, 12.528], [8.362, 2.306, 6.943], [1.452, 2.226, 13.393], [4.749, 7.971, 5.534], [0.517, 7.113, 6.072], [4.431, 6.442, 5.919], [8.98, 7.742, 9.707], [0.293, 8.938, 8.071], [8.179, 10.2, 10.082], [5.069, 9.499, 5.993], [7.706, 9.717, 16.127], [7.081, 2.046, 18.016], [9.598, 0.255, 16.875], [4.293, 9.026, 20.349], [5.41, 7.278, 20.638], [6.775, 0.275, 22.11], [6.902, 1.152, 13.478], [4.291, 5.531, 20.349], [5.408, 0.276, 20.635], [10.792, 7.168, 18.43], [9.654, 0.373, 14.731], [8.074, 9.02, 21.738], [4.293, 2.029, 20.347], [2.561, 8.096, 16.29], [9.543, 5.524, 20.35], [6.819, 2.021, 20.152], [9.218, 0.27, 22.16], [10.46, 8.943, 16.633], [9.589, 7.062, 16.42], [2.825, 9.025, 21.742], [1.558, 5.606, 18.073], [3.969, 3.778, 22.162], [2.903, 7.272, 18.593], [8.258, 1.887, 16.313], [9.218, 3.769, 22.159], [5.408, 3.779, 20.635], [9.223, 7.272, 22.166], [8.07, 2.02, 21.736], [4.372, 0.496, 16.642], [9.579, 1.036, 12.139], [2.709, 0.054, 17.634], [2.822, 2.027, 21.737], [4.176, 7.203, 17.05], [1.526, 3.777, 22.111], [9.545, 9.02, 20.349], [1.612, 8.831, 17.902], [8.335, 5.401, 16.344], [10.662, 7.272, 20.641], [10.658, 3.772, 20.636], [1.574, 9.015, 20.158], [8.073, 5.521, 21.738], [10.903, 0.204, 18.529], [6.836, 9.126, 17.932], [3.974, 7.279, 22.168], [1.623, 1.86, 18.085], [8.082, 7.467, 17.766], [8.166, 0.276, 18.367], [5.598, 0.449, 18.383], [6.821, 9.018, 20.154], [6.781, 7.272, 22.112], [4.596, 3.895, 16.756], [3.328, 2.424, 17.27], [6.776, 3.775, 22.11], [2.822, 5.527, 21.741], [4.173, 3.755, 14.686], [1.569, 2.021, 20.154], [5.655, 3.805, 18.475], [9.55, 3.718, 16.391], [6.82, 5.522, 20.153], [4.216, 0.824, 14.679], [1.571, 5.521, 20.156], [0.718, 3.763, 18.472], [10.86, 5.442, 16.413], [3.969, 0.278, 22.16], [9.542, 2.019, 20.346], [5.644, 5.671, 16.534], [1.531, 7.272, 22.117], [1.527, 0.277, 22.111], [8.22, 3.727, 18.142], [7.095, 5.596, 17.954], [5.683, 7.296, 18.533], [10.659, 0.271, 20.636], [5.904, 3.709, 12.545], [3.08, 4.319, 13.176], [3.151, 5.275, 16.93], [10.816, 1.963, 16.626], [7.818, 0.519, 14.849], [5.751, 2.192, 16.31], [5.325, 2.21, 13.811], [10.143, 1.82, 13.711], [5.136, 9.06, 16.696], [9.665, 3.391, 14.474], [9.237, 7.25, 14.48]]}, "run_times": ["melt and quench of 2 cells with the learned potential PET-MAD, 64 runs (155 atoms): 1,915 to 4,981 s each on 4 vCPUs (AMD EPYC, Intel Xeon).", "r²SCAN relaxation, 128 runs (155 atoms): 108 to 999 s each on 16 vCPUs (AMD EPYC, Intel Xeon).", "HSE06 single point, 4 runs (155 atoms): 549 to 798 s each on 16 vCPUs (AMD EPYC, Intel Xeon)."]}